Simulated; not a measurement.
{"formula": "Y5Bi4P", "space_group": "I4/m", "property": "electric field gradients and quadrupole couplings", "method": {"name": "r²SCAN+rVV10", "program": "dft", "known_error": "In our tests on 74 crystals, 83 quadrupole couplings of various elements lay typically 10% from the measured ones, and within 25% four times in five, though small ones can be far off."}, "notes": ["The gradients are for atoms at rest. Vzz is the tensor's principal value of largest size. A coupling is the size of eQVzz/h, for the isotope's tabulated quadrupole moment Q (Stone, IAEA, INDC(NDS)-0833, 2021, and for Bi arXiv:2503.19488). A site's number counts its element's sites in the structure's order. The gradients are calculated with harder PAW data than usual, which can change the gradients at elements other than Bi by about a tenth.", "Spin–orbit coupling is left out, which can move the gradients at and beside Bi. In our tests it moved some heavy elements' by next to nothing, and Bi's in Bi₂Se₃ by over half."], "caution": "Some of these results are doubtful; see the notes after them.", "values": {"sites": {"Y1": {"Vzz_1e21_V_per_m2": 3.07, "asymmetry": 0.0}, "Y2": {"Vzz_1e21_V_per_m2": -0.24, "asymmetry": 0.84}, "Bi": {"Vzz_1e21_V_per_m2": 4.0, "asymmetry": 0.29, "Vzz_axis": "at right angles to c (towards a neighbouring Y)", "isotope": "209Bi", "quadrupole_coupling_size_MHz": 40.8, "highest_NQR_line_MHz": 6.75}, "P": {"Vzz_1e21_V_per_m2": 1.98, "asymmetry": 0.0}}}, "structure": {"cell": {"a": 9.742, "c": 6.197}, "sites": [["Y", "2a", 0, 0, 0], ["Y", "8h", 0.2201, 0.4034, 0], ["Bi", "8h", 0.0933, 0.697, 0], ["P", "2b", 0, 0, 0.5]], "relaxed_in": "r²SCAN+rVV10", "starting_structure": "a calculated one from the Alexandria database"}, "ground_state": {"method": "r²SCAN+rVV10", "program": "dft", "energy_above_hull_meV_per_atom": 50, "magnetic_order": "none"}, "notes_on_the_results": {"notes": ["By Löwdin's projections, Bi's p orbital along the axis of Vzz holds 1.32 electrons, and the two across it 1.32 each on average. These counts move charge from anions to cations, so they compare only between sites with like neighbours, and to about 0.03 electron. In our tests an imbalance of under 0.2 electron followed the gradient poorly.", "At Y1, Y2 and P, a coarser mesh of k-points may change the gradient by up to a quarter, or by 0.04 × 10²¹ V/m² where it is small.", "Where the asymmetry is near 1, Vzz's sign and axis say little.", "The remaining notes are on the crystal's structure and ground state.", "Spin–orbit coupling takes the ground state's density of states at the Fermi level from 0.13 to 0.16 per eV per atom."]}, "run_times": {"this_property": ["r²SCAN+rVV10 single point with electric field gradients, 2 runs (10 atoms, 800 eV cutoff): 35 s (768 k-points) and 55 s (1,296 k-points) on 16 vCPUs (AMD EPYC).", "r²SCAN+rVV10 single point (10 atoms, 320 k-points): 10 s on 16 vCPUs (AMD EPYC).", "Together these used 27 vCPU-minutes."]}}